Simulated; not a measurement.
{"material": "amorphous Hf₆₅Ba₃₅ oxide", "nominal_atomic_percent": {"Ba": 13.21, "Hf": 24.53, "O": 62.26}, "how_its_cells_were_made": "The learned potential PET-MAD-S 1.6 cooled 6 melts of about 98 atoms (starting temperature 4400 to 4500 K) at 97 to 99 K/ps, with its pressure corrected to DFT's, to 45% of their starting temperature, and then to 300 K in a few ps. VASP, in r²SCAN+rVV10 without spin, then relaxed each glass's atoms and volume at 0 K. Springs kept the hot anions from pairing. So fast a quench leaves more disorder than a real glass has, and the composition may really crystallise or unmix.", "cell": "Number 2 of 6. One cell's values scatter about the glass's.", "atoms_in_the_cell": {"Ba": 13, "Hf": 24, "O": 61}, "structure": {"method": "A learned potential's quench, last relaxed in r²SCAN+rVV10 by our DFT code.", "cubic_cell_side_angstrom": 11.459, "positions_angstrom": {"Ba": [[7.19, 4.61, 3.4], [9.88, 6.53, 0.31], [9.81, 10.0, 1.77], [6.26, 0.27, 3.66], [3.41, 4.42, 4.63], [9.52, 10.9, 9.0], [9.87, 3.44, 9.77], [2.0, 0.8, 3.79], [9.54, 6.11, 7.53], [5.69, 10.86, 10.91], [1.27, 1.02, 10.65], [5.38, 5.76, 7.8], [1.54, 7.93, 10.3]], "Hf": [[4.49, 2.28, 1.45], [3.68, 1.23, 7.19], [6.63, 2.61, 6.48], [11.12, 4.13, 4.2], [6.86, 8.21, 2.39], [3.92, 9.8, 1.92], [6.31, 10.82, 7.43], [7.56, 7.99, 9.79], [6.74, 5.23, 11.28], [8.55, 2.14, 1.06], [1.34, 4.66, 1.38], [1.25, 7.92, 2.63], [6.42, 2.35, 9.38], [10.0, 6.86, 3.94], [1.43, 7.17, 6.35], [0.47, 1.92, 7.14], [4.42, 6.83, 0.79], [7.34, 8.34, 5.62], [3.74, 3.79, 10.43], [3.68, 9.29, 5.45], [1.7, 4.86, 8.38], [1.36, 10.25, 7.54], [9.52, 1.46, 4.09], [10.21, 9.82, 5.5]], "O": [[5.73, 4.22, 9.85], [8.37, 10.21, 6.4], [8.27, 4.15, 0.63], [0.09, 3.88, 7.62], [7.69, 1.59, 10.72], [10.25, 1.51, 0.26], [3.04, 5.6, 9.83], [5.42, 0.86, 6.07], [7.71, 8.57, 0.31], [11.17, 8.54, 3.82], [6.61, 7.11, 4.3], [7.25, 7.44, 7.49], [2.69, 8.62, 7.25], [2.45, 6.34, 1.57], [7.82, 9.41, 3.8], [10.54, 11.18, 4.06], [11.02, 2.39, 5.25], [7.92, 1.98, 5.07], [4.67, 7.89, 2.46], [0.34, 5.87, 5.21], [10.93, 1.54, 8.79], [2.75, 5.59, 6.87], [0.3, 4.78, 11.21], [1.26, 3.56, 3.11], [11.36, 5.81, 2.62], [2.62, 3.19, 0.63], [8.06, 5.92, 9.94], [7.54, 3.56, 8.03], [0.17, 8.8, 6.56], [3.84, 0.34, 1.33], [4.64, 11.25, 8.4], [2.34, 2.36, 6.12], [5.58, 9.36, 6.1], [4.05, 2.38, 3.32], [6.4, 6.34, 1.5], [9.34, 7.84, 5.58], [0.77, 10.12, 9.39], [9.36, 5.11, 4.69], [5.83, 4.13, 5.58], [8.79, 7.24, 2.49], [6.99, 9.81, 9.03], [0.64, 6.56, 8.21], [6.45, 2.25, 1.73], [11.22, 11.3, 6.67], [5.98, 9.99, 1.81], [8.57, 0.71, 2.48], [2.49, 7.81, 4.64], [1.94, 9.72, 2.4], [4.72, 4.63, 0.71], [4.79, 1.98, 10.69], [2.34, 3.09, 9.18], [1.92, 0.71, 8.12], [4.93, 2.66, 7.88], [4.06, 10.36, 3.86], [3.7, 8.68, 0.18], [5.67, 6.93, 10.54], [9.8, 3.06, 2.91], [2.77, 10.96, 6.05], [7.24, 1.02, 8.02], [9.46, 8.23, 9.52], [0.19, 8.2, 1.03]]}}, "density": {"method": "The volume that VASP's r²SCAN+rVV10 gave after the learned potential's quench.", "known_error": "It was 4% from the measured density (root mean square) in 45 oxide glasses and dense films.", "g_per_cm3": 7.78}, "thermal_conductivity": {"method": "Calculated by the harmonic theory of Allen and Feldman, in r²SCAN+rVV10 without spin, by our plane-wave PAW DFT code. That relaxed the cell's atoms again at its volume, to 0.003 eV/Å, and found its force constants by perturbation theory, at 500 eV and Γ. They were interpolated to 4×4×4 wavevectors, with the long-ranged forces of the Born charges. A mode's diffusivity sums its couplings to the others by the heat flux, and we gave that sum's delta function a Gaussian's standard deviation of 0.96 meV, which is four spacings of the lower half of the modes. The modes have Bose–Einstein statistics, and the structure is frozen at every temperature. Anharmonicity, the long free paths of sound waves, any electrons' heat and a film's interfaces are left out.", "known_error": "It usually reads low, and it failed its check on films. For about 55 bulk oxide glasses at room temperature, it gave a median 0.8 of the measured value, and 0.65 to 1.1 for eight in ten. About a quarter of those were measured as diffusivities, which we multiplied by our own heat capacities. For 19 oxide and nitride films the median was 0.8 too, but that range was 0.5 to 1.6, and it predicted the changes between one laboratory's films no better than assuming none. In–Zn and In–Ga–Zn oxides read 0.45 to 0.75, and no oxide of Hf or Zr could be checked. Other temperatures are nearly unchecked, and the cold values can be much lower still, as Si₃N₄'s was at 100 K.", "at_300_k_w_per_m_k": 0.605, "along_x_y_and_z_at_300_k_w_per_m_k": [0.586, 0.625, 0.605], "by_temperature_w_per_m_k": {"100 K": 0.331, "150 K": 0.436, "200 K": 0.513, "250 K": 0.567, "300 K": 0.605, "400 K": 0.652, "500 K": 0.677, "600 K": 0.692}}, "dielectric_response": {"method": "Perturbation theory in r²SCAN+rVV10 by our DFT code, on a shifted 2×2×2 mesh, with the ions' part from the harmonic modes at Γ. One soft mode can dominate that part in a cell.", "known_error": "These weren't themselves checked against measurements. In 356 oxide cells both constants were a median 2% above those of a method in VASP, whose static constant erred by about 25% against measured oxides. That one was 1.6 to 1.8 times too high for five of nine films with much La or Zr, and only 0.4 to 0.6 of the four highest measured constants, those of Nb₂O₅, SrTa₂O₆, LaLuO₃ and a bismuth borate.", "electronic_dielectric_constant": 3.89, "static_dielectric_constant": 18.0, "mean_born_charges_e": {"Ba": 2.77, "Hf": 4.68, "O": -2.43}}, "run_times": ["r²SCAN+rVV10 relaxation, perturbation theory with a field and Allen–Feldman sums in our DFT code (98 atoms): 964 s on 16 vCPUs (AMD EPYC)."]}